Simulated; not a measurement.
{"formula": "Ti2VAuN", "space_group": "P4/mmm", "property": "electric field gradients and quadrupole couplings", "method": {"name": "r²SCAN", "program": "dft", "known_error": "These runs use the DFT code's usual PAW data, as the ground state did."}, "notes": ["The gradients are for atoms at rest. Vzz is the tensor's principal value of largest size. A coupling is the size of eQVzz/h, for the isotope's tabulated quadrupole moment Q (Stone, IAEA, INDC(NDS)-0833, 2021).", "Spin–orbit coupling is left out, which can move the gradients at and beside Au. In our tests it moved some heavy elements' by next to nothing, and Bi's in Bi₂Se₃ by over half.", "The gradients are those of the magnetic state, whose order, uneven filling of the orbitals or slight distortion can give a site a gradient or an asymmetry that the structure's symmetry forbids. Where it makes a site's atoms differ, the largest is given. An NQR line leaves out the hyperfine field of that order, which would split it.", "The remaining notes are on the crystal's structure and ground state.", "r²SCAN can give a metal moments that are too large, or that the real one lacks, and can choose the wrong order."], "caution": "Some of these results are doubtful; see the notes after them.", "structure": {"cell": {"a": 4.119, "c": 3.995}, "sites": [["Ti", "2e", 0, 0.5, 0.5], ["V", "1a", 0, 0, 0], ["Au", "1c", 0.5, 0.5, 0], ["N", "1b", 0, 0, 0.5]], "relaxed_in": "r²SCAN", "starting_structure": "a calculated one from the Alexandria database"}, "values": {"sites": {"Ti": {"Vzz_1e21_V_per_m2": -7.28, "asymmetry": 0.07, "isotope": "49Ti", "quadrupole_coupling_size_MHz": 43.5, "highest_NQR_line_MHz": 9.31}, "V": {"Vzz_1e21_V_per_m2": -7.19, "asymmetry": 0.0, "isotope": "51V", "quadrupole_coupling_size_MHz": 9.04, "highest_NQR_line_MHz": 1.94}, "Au": {"Vzz_1e21_V_per_m2": -1.52, "asymmetry": 0.0, "Vzz_axis": "along c", "isotope": "197Au", "quadrupole_coupling_size_MHz": 20.2, "highest_NQR_line_MHz": 10.1}, "N": {"Vzz_1e21_V_per_m2": -0.06, "asymmetry": 0.0, "isotope": "14N", "quadrupole_coupling_size_MHz": 0.031, "highest_NQR_line_MHz": 0.023}}}, "ground_state": {"method": "r²SCAN", "program": "dft", "energy_above_hull_meV_per_atom": 0, "magnetic_order": "antiferromagnetic"}, "notes_on_the_results": {"notes": ["By Löwdin's projections in the DFT code, Au's d orbitals hold 9.51 electrons, and dxy + dx²−y² − (dxz + dyz)/2 − dz² is 0.00, with z along the axis of Vzz. These counts move charge from anions to cations, so they compare only between sites with like neighbours, and to about 0.03 electron. A positive imbalance makes Vzz more positive, but uneven p orbitals, which aren't counted, often outweigh it.", "The gradient at Au is less sure than the known error says. Those of linear gold(I) were 11 to 38% too small, and those of square-planar gold(III) up to 1.9 mm/s off, most of all where the measured one is near zero.", "At Ti, V and N, a coarser mesh of k-points may change the gradient by up to a quarter, or by 0.04 × 10²¹ V/m² where it is small."]}, "run_times": {"this_property": ["r²SCAN single point with electric field gradients (10 atoms, 2,744 k-points, spin-polarised): 48 s on 16 vCPUs (Intel Xeon).", "r²SCAN single point with electric field gradients on a coarser k-mesh as a check (10 atoms, 1,352 k-points, spin-polarised): 76 s on 4 vCPUs (Intel Xeon).", "r²SCAN single point (10 atoms, 648 k-points, spin-polarised): 46 s on 4 vCPUs (AMD EPYC).", "Together these used 21 vCPU-minutes."]}}